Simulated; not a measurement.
{"series": "On CoCl₂(10-14) with one added CoCl₂ unit, one Co atom takes one OCH₃ after another", "what_changes": "their number", "about": "These values are gathered from the members' own records, and the series may have further members that aren't given here. A pair of members is compared in the methods that have both. The methods disagree on it if two put it in opposite orders, each by more than any stated margin, and it's otherwise too close to tell if one is within that margin. Signs are counted likewise. A percentage is null where the mean size is within the margin. Agreement between methods doesn't show that they're right.", "quantities": [{"quantity": "the energy to take up the last ligand from its acid, in eV", "methods_and_checks": ["A model of a step in thermal atomic layer etching. Materials and reagents are varied systematically, so this pair needn't be a known or workable etch. Each value is the energy of its equation's right side less the left, so a large positive one is a very unfavourable step. What isn't in square brackets is a gas. Each gas is the one written molecule, though some would condense or form dimers, as those of Al and Ga do strongly. Plane-wave PAW DFT, with no zero-point terms. Learned potentials proposed the structures, r²SCAN+rVV10 converged them, and any other method is a single point on those. RPBE has no dispersion term, so can put a state that dispersion binds, as it does a large adsorbed molecule, far too high. This sort missed our check against the temperatures at which chlorosilanes and TiCl₄ begin to etch fluoride powders, which tests only an order. Over 17 cases, the energy of an atom's whole removal from one flat face in r²SCAN+rVV10 put 28 of 38 like pairs (74%) in the measured order, where the mark was 75% and chance gives 50%. Those cases rest on seven slabs, and no other ligand or sort of surface was tested. With two or more ligands on the atom, one search alone can miss a far lower form. "], "members": [{"member": "1", "note": "[surface] + CH₃OH → [Co with 1 OCH₃] + HCl. It starts from a rebuilt surface, 0.15 eV below the prepared one in r²SCAN+rVV10, in which the Co atom has moved 2.9 Å and has 4 Cl as neighbours. HSE06-D3(BJ), RPBE and rev-vdW-DF2 are less sure here.", "r²SCAN+rVV10": 0.31, "HSE06-D3(BJ)": 0.38, "rev-vdW-DF2": 0.39, "RPBE": 0.62}, {"member": "2", "note": "[Co with 1 OCH₃] + CH₃OH → [Co with 2 OCH₃] + HCl. It starts from a rebuilt surface, 0.15 eV below the prepared one in r²SCAN+rVV10, in which the Co atom has moved 2.9 Å and has 4 Cl as neighbours. With 2 OCH₃, a form with a ligand on a neighbouring atom may lie lower. HSE06-D3(BJ), RPBE and rev-vdW-DF2 are less sure here.", "r²SCAN+rVV10": 0.39, "HSE06-D3(BJ)": 0.47, "rev-vdW-DF2": 0.39, "RPBE": 0.54}], "agreement": {"margin": 0.03, "all methods but RPBE": {"on_each_member's_sign": {"agree": 2, "disagree": 0}, "on_each_pair's_order": {"agree": 0, "disagree": 0, "too_close_to_tell": 1}}, "all methods": {"on_each_member's_sign": {"agree": 2, "disagree": 0}, "on_each_pair's_order": {"agree": 0, "disagree": 1}}, "HSE06-D3(BJ) against r²SCAN+rVV10": {"on_each_member's_sign": {"agree": 2, "disagree": 0}, "on_each_pair's_order": {"agree": 1, "disagree": 0}, "mean_difference": 0.075, "mean_absolute_difference_as_percent_of_the_mean_size": 21.4, "mean_absolute_difference_in_changes_between_members_as_percent_of_their_mean_size": 12.5}, "rev-vdW-DF2 against r²SCAN+rVV10": {"on_each_member's_sign": {"agree": 2, "disagree": 0}, "on_each_pair's_order": {"agree": 0, "disagree": 0, "too_close_to_tell": 1}, "mean_difference": 0.04, "mean_absolute_difference_as_percent_of_the_mean_size": 11.4, "mean_absolute_difference_in_changes_between_members_as_percent_of_their_mean_size": 100.0}, "RPBE against r²SCAN+rVV10": {"on_each_member's_sign": {"agree": 2, "disagree": 0}, "on_each_pair's_order": {"agree": 0, "disagree": 1}, "mean_difference": 0.23, "mean_absolute_difference_as_percent_of_the_mean_size": 65.7, "mean_absolute_difference_in_changes_between_members_as_percent_of_their_mean_size": 200.0}}}, {"quantity": "the energy for the atom to leave with its ligands, in eV", "methods_and_checks": ["A model of a step in thermal atomic layer etching. Materials and reagents are varied systematically, so this pair needn't be a known or workable etch. Each value is the energy of its equation's right side less the left, so a large positive one is a very unfavourable step. What isn't in square brackets is a gas. Each gas is the one written molecule, though some would condense or form dimers, as those of Al and Ga do strongly. Plane-wave PAW DFT, with no zero-point terms. Learned potentials proposed the structures, r²SCAN+rVV10 converged them, and any other method is a single point on those. RPBE has no dispersion term, so can put a state that dispersion binds, as it does a large adsorbed molecule, far too high. This sort missed our check against the temperatures at which chlorosilanes and TiCl₄ begin to etch fluoride powders, which tests only an order. Over 17 cases, the energy of an atom's whole removal from one flat face in r²SCAN+rVV10 put 28 of 38 like pairs (74%) in the measured order, where the mark was 75% and chance gives 50%. Those cases rest on seven slabs, and no other ligand or sort of surface was tested. With two or more ligands on the atom, one search alone can miss a far lower form. "], "members": [{"member": "1", "note": "[Co with 1 OCH₃] → [vacancy] + CoCl(OCH₃). It starts from a rebuilt surface, 0.15 eV below the prepared one in r²SCAN+rVV10, in which the Co atom has moved 2.9 Å and has 4 Cl as neighbours. HSE06-D3(BJ), RPBE and rev-vdW-DF2 are less sure here.", "r²SCAN+rVV10": 1.87, "HSE06-D3(BJ)": 1.76, "rev-vdW-DF2": 1.55, "RPBE": 0.35}, {"member": "2", "note": "[Co with 2 OCH₃] → [vacancy] + Co(OCH₃)₂. It starts from a rebuilt surface, 0.15 eV below the prepared one in r²SCAN+rVV10, in which the Co atom has moved 2.9 Å and has 4 Cl as neighbours. With 2 OCH₃, a form with a ligand on a neighbouring atom may lie lower. HSE06-D3(BJ), RPBE and rev-vdW-DF2 are less sure here.", "r²SCAN+rVV10": 2.3, "HSE06-D3(BJ)": 2.2, "rev-vdW-DF2": 1.87, "RPBE": 0.6}], "agreement": {"margin": 0.03, "all methods but RPBE": {"on_each_member's_sign": {"agree": 2, "disagree": 0}, "on_each_pair's_order": {"agree": 1, "disagree": 0}}, "all methods": {"on_each_member's_sign": {"agree": 2, "disagree": 0}, "on_each_pair's_order": {"agree": 1, "disagree": 0}}, "HSE06-D3(BJ) against r²SCAN+rVV10": {"on_each_member's_sign": {"agree": 2, "disagree": 0}, "on_each_pair's_order": {"agree": 1, "disagree": 0}, "mean_difference": -0.105, "mean_absolute_difference_as_percent_of_the_mean_size": 5.0, "mean_absolute_difference_in_changes_between_members_as_percent_of_their_mean_size": 2.3}, "rev-vdW-DF2 against r²SCAN+rVV10": {"on_each_member's_sign": {"agree": 2, "disagree": 0}, "on_each_pair's_order": {"agree": 1, "disagree": 0}, "mean_difference": -0.375, "mean_absolute_difference_as_percent_of_the_mean_size": 18.0, "mean_absolute_difference_in_changes_between_members_as_percent_of_their_mean_size": 25.6}, "RPBE against r²SCAN+rVV10": {"on_each_member's_sign": {"agree": 2, "disagree": 0}, "on_each_pair's_order": {"agree": 1, "disagree": 0}, "mean_difference": -1.61, "mean_absolute_difference_as_percent_of_the_mean_size": 77.2, "mean_absolute_difference_in_changes_between_members_as_percent_of_their_mean_size": 41.9}}}, {"quantity": "the energy of the whole removal from this site, in eV", "methods_and_checks": ["A model of a step in thermal atomic layer etching. Materials and reagents are varied systematically, so this pair needn't be a known or workable etch. Each value is the energy of its equation's right side less the left, so a large positive one is a very unfavourable step. What isn't in square brackets is a gas. Each gas is the one written molecule, though some would condense or form dimers, as those of Al and Ga do strongly. Plane-wave PAW DFT, with no zero-point terms. Learned potentials proposed the structures, r²SCAN+rVV10 converged them, and any other method is a single point on those. RPBE has no dispersion term, so can put a state that dispersion binds, as it does a large adsorbed molecule, far too high. This sort missed our check against the temperatures at which chlorosilanes and TiCl₄ begin to etch fluoride powders, which tests only an order. Over 17 cases, the energy of an atom's whole removal from one flat face in r²SCAN+rVV10 put 28 of 38 like pairs (74%) in the measured order, where the mark was 75% and chance gives 50%. Those cases rest on seven slabs, and no other ligand or sort of surface was tested. With two or more ligands on the atom, one search alone can miss a far lower form. "], "members": [{"member": "1", "note": "[surface] + CH₃OH → [vacancy] + CoCl(OCH₃) + HCl. It starts from a rebuilt surface, 0.15 eV below the prepared one in r²SCAN+rVV10, in which the Co atom has moved 2.9 Å and has 4 Cl as neighbours. HSE06-D3(BJ), RPBE and rev-vdW-DF2 are less sure here.", "r²SCAN+rVV10": 2.19, "HSE06-D3(BJ)": 2.14, "rev-vdW-DF2": 1.95, "RPBE": 0.97, "ωB97M-V": 2.08}, {"member": "2", "note": "[surface] + 2 CH₃OH → [vacancy] + Co(OCH₃)₂ + 2 HCl. It starts from a rebuilt surface, 0.15 eV below the prepared one in r²SCAN+rVV10, in which the Co atom has moved 2.9 Å and has 4 Cl as neighbours. HSE06-D3(BJ), RPBE and rev-vdW-DF2 are less sure here.", "r²SCAN+rVV10": 3.0, "HSE06-D3(BJ)": 3.05, "rev-vdW-DF2": 2.65, "RPBE": 1.76, "ωB97M-V": 2.98}], "agreement": {"margin": 0.03, "all methods but RPBE": {"on_each_member's_sign": {"agree": 2, "disagree": 0}, "on_each_pair's_order": {"agree": 1, "disagree": 0}}, "all methods": {"on_each_member's_sign": {"agree": 2, "disagree": 0}, "on_each_pair's_order": {"agree": 1, "disagree": 0}}, "HSE06-D3(BJ) against r²SCAN+rVV10": {"on_each_member's_sign": {"agree": 2, "disagree": 0}, "on_each_pair's_order": {"agree": 1, "disagree": 0}, "mean_difference": 0.0, "mean_absolute_difference_as_percent_of_the_mean_size": 1.9, "mean_absolute_difference_in_changes_between_members_as_percent_of_their_mean_size": 12.3}, "rev-vdW-DF2 against r²SCAN+rVV10": {"on_each_member's_sign": {"agree": 2, "disagree": 0}, "on_each_pair's_order": {"agree": 1, "disagree": 0}, "mean_difference": -0.295, "mean_absolute_difference_as_percent_of_the_mean_size": 11.4, "mean_absolute_difference_in_changes_between_members_as_percent_of_their_mean_size": 13.6}, "ωB97M-V against r²SCAN+rVV10": {"on_each_member's_sign": {"agree": 2, "disagree": 0}, "on_each_pair's_order": {"agree": 1, "disagree": 0}, "mean_difference": -0.065, "mean_absolute_difference_as_percent_of_the_mean_size": 2.5, "mean_absolute_difference_in_changes_between_members_as_percent_of_their_mean_size": 11.1}, "RPBE against r²SCAN+rVV10": {"on_each_member's_sign": {"agree": 2, "disagree": 0}, "on_each_pair's_order": {"agree": 1, "disagree": 0}, "mean_difference": -1.23, "mean_absolute_difference_as_percent_of_the_mean_size": 47.4, "mean_absolute_difference_in_changes_between_members_as_percent_of_their_mean_size": 2.5}}}, {"quantity": "the energy of the whole removal from the bulk crystal, in eV", "methods_and_checks": ["A model of a step in thermal atomic layer etching. Materials and reagents are varied systematically, so this pair needn't be a known or workable etch. Each value is the energy of its equation's right side less the left, so a large positive one is a very unfavourable step. What isn't in square brackets is a gas. Each gas is the one written molecule, though some would condense or form dimers, as those of Al and Ga do strongly. Plane-wave PAW DFT, with no zero-point terms. Learned potentials proposed the structures, r²SCAN+rVV10 converged them, and any other method is a single point on those. RPBE has no dispersion term, so can put a state that dispersion binds, as it does a large adsorbed molecule, far too high. This sort missed our check against the temperatures at which chlorosilanes and TiCl₄ begin to etch fluoride powders, which tests only an order. Over 17 cases, the energy of an atom's whole removal from one flat face in r²SCAN+rVV10 put 28 of 38 like pairs (74%) in the measured order, where the mark was 75% and chance gives 50%. Those cases rest on seven slabs, and no other ligand or sort of surface was tested. With two or more ligands on the atom, one search alone can miss a far lower form. "], "members": [{"member": "1", "note": "[Co's share of the crystal] + CH₃OH → CoCl(OCH₃) + HCl.", "r²SCAN+rVV10": 2.93, "HSE06-D3(BJ)": 3.11, "rev-vdW-DF2": 2.39, "RPBE": 1.37, "ωB97M-V": 3.13}, {"member": "2", "note": "[Co's share of the crystal] + 2 CH₃OH → Co(OCH₃)₂ + 2 HCl.", "r²SCAN+rVV10": 3.74, "HSE06-D3(BJ)": 4.02, "rev-vdW-DF2": 3.1, "RPBE": 2.16, "ωB97M-V": 4.03}], "agreement": {"margin": 0.03, "all methods but RPBE": {"on_each_member's_sign": {"agree": 2, "disagree": 0}, "on_each_pair's_order": {"agree": 1, "disagree": 0}}, "all methods": {"on_each_member's_sign": {"agree": 2, "disagree": 0}, "on_each_pair's_order": {"agree": 1, "disagree": 0}}, "HSE06-D3(BJ) against r²SCAN+rVV10": {"on_each_member's_sign": {"agree": 2, "disagree": 0}, "on_each_pair's_order": {"agree": 1, "disagree": 0}, "mean_difference": 0.23, "mean_absolute_difference_as_percent_of_the_mean_size": 6.9, "mean_absolute_difference_in_changes_between_members_as_percent_of_their_mean_size": 12.3}, "rev-vdW-DF2 against r²SCAN+rVV10": {"on_each_member's_sign": {"agree": 2, "disagree": 0}, "on_each_pair's_order": {"agree": 1, "disagree": 0}, "mean_difference": -0.59, "mean_absolute_difference_as_percent_of_the_mean_size": 17.7, "mean_absolute_difference_in_changes_between_members_as_percent_of_their_mean_size": 12.3}, "ωB97M-V against r²SCAN+rVV10": {"on_each_member's_sign": {"agree": 2, "disagree": 0}, "on_each_pair's_order": {"agree": 1, "disagree": 0}, "mean_difference": 0.245, "mean_absolute_difference_as_percent_of_the_mean_size": 7.3, "mean_absolute_difference_in_changes_between_members_as_percent_of_their_mean_size": 11.1}, "RPBE against r²SCAN+rVV10": {"on_each_member's_sign": {"agree": 2, "disagree": 0}, "on_each_pair's_order": {"agree": 1, "disagree": 0}, "mean_difference": -1.57, "mean_absolute_difference_as_percent_of_the_mean_size": 47.1, "mean_absolute_difference_in_changes_between_members_as_percent_of_their_mean_size": 2.5}}}]}